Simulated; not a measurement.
{"formula": "RhPd8Au2", "space_group": "C2/m", "property": "magnetocrystalline anisotropy and orbital moments", "method": {"name": "r²SCAN with spin–orbit coupling, in the projected form, by second variation, summed by tetrahedra", "program": "dft", "known_error": "On 20 ferromagnetic metals in our tests, given their measured structures and orders, it had the measured easy direction for 16 and the anisotropy constant within a factor of two for 10, but another order can reverse its sign. r²SCAN has no unique form for spins that can tilt. On 60 random magnets with small cells, in the DFT code but with smearing, older PAW data and coarser k-meshes, the spin–orbit part in its multicollinear form, which we trust less, differed from the projected form's by a median of 21%, and had the other sign for 6. In the projected form, second variation came within 10% of self-consistent runs for 56 of the 58 of those that had both."}, "notes": ["The anisotropy field is 2K/M, the magnetic hardness is √(K/μ₀M²), and the bound on the energy product is for a coercivity as large as that field.", "With so heavy an element, second variation can be a third off a self-consistent result.", "The anisotropy is for 0 K, and includes the dipolar energy. We haven't tested the orbital moments against measurements.", "An element's sites are numbered as they come in the structure.", "The remaining notes are on the crystal's structure and ground state.", "The magnetic orders were compared without spin–orbit coupling, which is strong on Rh, and can change which is lowest.", "r²SCAN can give a metal moments that are too large, or that the real one lacks, and can choose the wrong order."], "values": {"anisotropy_constant_MJ_per_m3": 0.15, "anisotropy_energy_meV_per_magnetic_atom": 0.16, "easy_axis": "[3 0 −1]", "hard_axis": "[0.17 0 1]", "direction_is_clear_of_the_k_point_error": true, "anisotropy_field_T": 1.3, "magnetic_hardness_parameter": 1.51, "bound_on_the_energy_product_kJ_per_m3": 17, "spin_magnetisation_T": 0.29, "orbital_moments_μB": {"spins along [3 0 −1]": {"Rh": 0.107, "Pd1": 0.04, "Pd2": 0.044, "Pd3": 0.036, "Pd4": 0.045, "Au": 0.045}, "spins along b": {"Rh": 0.113, "Pd1": 0.038, "Pd2": 0.034, "Pd3": 0.037, "Pd4": 0.049, "Au": 0.041}}}, "structure": {"cell": {"a": 14.235, "b": 3.925, "c": 6.264, "beta": 105.34}, "sites": [["Rh", "2a", 0, 0, 0], ["Pd", "4i", 0.0894, 0, 0.4524], ["Pd", "4i", 0.1798, 0, 0.9057], ["Pd", "4i", 0.274, 0, 0.3642], ["Pd", "4i", 0.4553, 0, 0.2732], ["Au", "4i", 0.3636, 0, 0.8201]], "relaxed_in": "r²SCAN", "starting_structure": "a calculated one from the Alexandria database"}, "ground_state": {"method": "r²SCAN", "program": "dft", "energy_above_hull_meV_per_atom": 41, "magnetic_order": "ferromagnetic"}, "notes_on_the_results": {"notes": ["Spin–orbit coupling is added to the collinear state by second variation. In r²SCAN the spin moments within atomic spheres are Rh 1.32, Pd1 0.36, Pd2 0.36, Pd3 0.33, Pd4 0.38, Au 0.09 μB. The magnetic atoms are taken to be those of Rh.", "The easiest direction is [3 0 −1]. Spins along b cost 0.160 meV per magnetic atom more, and along [0.17 0 1], the hardest, 1.495. The barrier between the first two is K = 0.152 MJ/m³, to within about 0.073 from the k-points and how they are summed.", "In meV per magnetic atom, the energy along b less that along [3 0 −1] is made of +0.171 from spin–orbit coupling in second variation with smearing, −0.010 from removing the smearing and −0.001 from the dipolar fields between the atoms (without a sample's shape). Half the change in each element's spin–orbit energy is Rh −0.285, Pd −0.036, Au +0.438. That splits what two elements cause together equally between them, and would add up to the first part if second order were exact.", "Orbital moments are means over a site's atoms, projected on orthogonalised (Löwdin) atomic orbitals, in second variation, and positive where parallel to the atom's spin.", "The dipolar part is summed over the spin density of the run without spin–orbit coupling. It leaves out each atom's field on itself, taking an atom to be all the points that lie nearest to it.", "In its projected form, r²SCAN sees the spin density only along the direction that is being tested, so a tilt of the spins away from that direction has no exchange field.", "The finest k-mesh has 6,075 points. The directions' energies are summed on it by tetrahedra, which have no smearing but converge more slowly with the k-mesh. The density, the spin and orbital moments and the elements' shares have a Gaussian smearing of 0.1 eV. The PAW data and the cutoff, of 495 eV, are the defaults of the DFT code."]}, "run_times": {"this_property": ["r²SCAN single point (11 atoms, 225 k-points, spin-polarised): 36 s on 8 vCPUs (Intel Xeon).", "NumPy and SciPy, dipolar sum over the spin density: 5 s on 8 vCPUs (Intel Xeon).", "r²SCAN single point with force-theorem magnetic anisotropy, continued from the converged state, 2 runs (11 atoms, 225 k-points, spin-polarised): 9.6 min (1,800-point k-mesh for the non-self-consistent bands) and 29 min (6,075-point k-mesh for the non-self-consistent bands) on 8 vCPUs (Intel Xeon).", "Together these used 5.2 vCPU-hours."]}}